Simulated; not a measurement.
{"formula": "CsPuTe2", "space_group": "R-3m", "property": "electric field gradients and quadrupole couplings", "method": {"name": "r²SCAN+rVV10", "program": "dft", "known_error": "In our tests on 74 crystals, none a known magnet or with a U, 83 quadrupole couplings lay typically 10% from the measured ones, but small ones can be far off, and in four salts with nearly degenerate d orbitals Fe's Mössbauer splittings were mostly 1.6 to 3 times too large."}, "notes": ["The gradients are for atoms at rest. Vzz is the tensor's principal value of largest size. A coupling is the size of eQVzz/h, for the isotope's tabulated quadrupole moment Q (Stone, IAEA, INDC(NDS)-0833, 2021).", "Spin–orbit coupling is left out, which can move the gradients at and beside Pu and Te. In our tests it moved some heavy elements' by next to nothing, and Bi's in Bi₂Se₃ by over half.", "The gradients are those of the magnetic state, whose order, uneven filling of the orbitals or slight distortion can give a site a gradient or an asymmetry that the structure's symmetry forbids. Where it makes a site's atoms differ, the largest is given. An NQR line leaves out the hyperfine field of that order, which would split it.", "The remaining notes are on the crystal's structure and ground state.", "A partly filled 5f shell has several states in r²SCAN, and a calculation can end in one that is up to 0.1 eV per atom above the lowest, with another gap and another ranking of the magnetic orders.", "r²SCAN+rVV10 can choose the wrong magnetic order, or give one to a crystal that really has none."], "caution": "The crystal's structure or ground state is in some doubt; see the notes after the results.", "values": {"sites": {"Cs": {"Vzz_1e21_V_per_m2": -9.15, "asymmetry": 0.07, "Vzz_axis": "along c", "isotope": "133Cs", "quadrupole_coupling_size_MHz": 0.759, "highest_NQR_line_MHz": 0.162}, "Pu": {"Vzz_1e21_V_per_m2": null}, "Te": {"Vzz_1e21_V_per_m2": -2.14, "asymmetry": 0.07}}}, "structure": {"cell": {"a": 4.636, "c": 26.362}, "sites": [["Cs", "3a", 0, 0, 0], ["Pu", "3b", 0, 0, 0.5], ["Te", "6c", 0, 0, 0.2309]], "relaxed_in": "r²SCAN+rVV10", "starting_structure": "a calculated one from the Alexandria database"}, "ground_state": {"method": "r²SCAN+rVV10", "program": "dft", "energy_above_hull_meV_per_atom": 0, "magnetic_order": "ferromagnetic", "kind_of_order_is_decided_in_this_method": false}, "notes_on_the_results": {"notes": ["In 10²¹ V/m², Vzz comes out as +10.7 (asymmetry 0.12) at Pu. That isn't given as a value, since the f shell may be partly filled, and this calculation can't be relied on for which of its orbitals are filled.", "The remaining notes are on the crystal's structure and ground state.", "The ground state's moments on plutonium are the spins alone, without the orbital moments that spin–orbit coupling brings. The real moments on plutonium, and their order, may be quite different, or they may vanish.", "The magnetic order is undecided, since the lowest states are too close to rank with confidence.", "A distortion to a lower symmetry strains the crystal by up to 1.2%, which is averaged out in the structure that is given.", "In r²SCAN+rVV10, a gap as narrow as this crystal's is often half the real one, or less."]}, "run_times": {"this_property": ["r²SCAN+rVV10 single point with electric field gradients (4 atoms, 256 k-points, spin-polarised): 2.5 min on 4 vCPUs (Intel Xeon)."]}}